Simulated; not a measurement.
{"formula": "CuS", "space_group": "P6_3/mmc", "property": "the optical frequencies, with the atoms that move in each", "method": {"name": "lattice dynamics at Γ, starting from the crystal as relaxed in HSEsol", "program": "our DFT code", "run_in": "HSEsol", "as_run": ["Our DFT code calculated the vibrations at Γ from displacements in HSEsol, for the relaxed crystal, in its magnetic order. No second code here has checked a metal's vibrations in a hybrid."], "in_general": "The harmonic frequencies at the zone centre of the primitive cell are calculated in the ground state's own method and magnetic order, for a metal or an insulator. They leave out the longitudinal shift, anharmonicity and the rest of the zone, so they can't show that a crystal is stable. Against 15 or more crystals' measurements, r²SCAN's and HSE06's highest frequency was typically 2 or 3% off, more if soft. Our DFT code gives the force constants, or VASP the forces on displaced atoms, from which our own scripts take them. The scripts impose the crystal's symmetry and the acoustic sum rule, and find the modes."}, "caution": "Some of these results are doubtful; see the notes after them.", "values": {"lowest_optical_vibration_at_Γ_in_cm⁻¹": -10, "highest_vibration_at_Γ_without_the_longitudinal_shift_in_cm⁻¹": 519}, "structure": {"cell": {"a": 3.76, "c": 16.188}, "sites": [["Cu", "2c", "1/3", "2/3", 0.25], ["Cu", "4f", "1/3", "2/3", 0.6073], ["S", "2d", "1/3", "2/3", 0.75], ["S", "4e", 0, 0, 0.0634]], "relaxed_in": "HSEsol", "starting_structure": "a measured one from the Crystallography Open Database"}, "notes_on_the_results": {"notes": ["Our DFT code calculated the vibrations at Γ from displacements in HSEsol, for the relaxed crystal, in its magnetic order. No second code here has checked a metal's vibrations in a hybrid.", "Optical vibrations at Γ in cm⁻¹, each with the element that has the largest share of its kinetic energy: 10i (×2, 68% Cu), 8 (×2, 69% Cu), 28 (×2, 68% Cu), 40 (100% Cu), 41 (93% Cu), 67 (×2, 79% Cu), 70 (×2, 79% Cu), 108 (87% Cu), 120 (74% Cu), 152 (100% Cu), 204 (66% S), 214 (74% S), 244 (×2, 68% S), 244 (×2, 68% S), 272 (×2, 79% S), 273 (×2, 80% S), 290 (87% S), 297 (93% S), 360 (×2, 67% S), 361 (×2, 67% S), 519 (100% S), 519 (100% S).", "The lowest frequency is too near zero to tell whether the crystal would distort, since for such a vibration a real one under 44 cm⁻¹ can't be told from an imaginary one.", "By site, the lowest vibration's kinetic energy is 65% Cu1 and 32% S1.", "With an imaginary vibration, no element's frequency in step with its copies is given, nor the root mean square of all."], "on_the_method": {"caveats": ["The lowest frequency is too near zero to tell whether the crystal would distort, since for such a vibration a real one under 44 cm⁻¹ can't be told from an imaginary one."]}}, "run_times": {"this_calculation": ["Our DFT code, HSEsol finite-difference Γ-point phonons with their ground state (12 atoms, 507 k-points, spin-polarised): 1.8 h on 32 vCPUs (Intel Xeon).", "Our DFT code, r²SCAN single point with band energies (12 atoms, 363 k-points, bands at 108 k-points): 5 s on 16 vCPUs (AMD EPYC).", "Together these used 59 vCPU-hours."]}}